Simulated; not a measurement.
{"formula": "ScCo4Ge2", "space_group": "P4_2/mnm", "property": "magnetic ordering temperature, exchange couplings and magnons", "method": {"name": "r²SCAN linear response, with a classical Monte Carlo", "program": "The DFT code and UppASD 6.0.2"}, "notes": ["The spins are turned slightly, with all the electrons free to relax, and the energy is mapped on E = −Σ J e·e over pairs of unit vectors, so a positive J favours parallel spins.", "The Curie–Weiss temperature is much rougher than an ordering temperature, and can have the wrong sign where couplings compete.", "A coupling's neighbours are the number of such pairs that an atom of its first site has, on average.", "The remaining notes are on the crystal's structure and ground state.", "r²SCAN puts the magnetic metals Cr, Fe and Co too low in energy beside many of their compounds, so one that has been made can seem unstable, most of all where that element is among its competing phases.", "r²SCAN can give a metal moments that are too large, or that the real one lacks, and can choose the wrong order."], "values": {"curie_temperature_K": 836, "mean_field_temperature_K": 1300, "curie_weiss_temperature_K": 1300, "model_keeps_the_order": true, "magnon_bandwidth_meV": 767, "spin_wave_stiffness_meV_Å2": 617, "exchange_stiffness_pJ_per_m": 17, "mean_spins_with_what_they_induce_μB": {"Co": 1.56}, "chief_couplings": [{"pair": "Co–Co", "distance_Å": 2.41, "neighbours": 1, "J_meV": 85.1}, {"pair": "Co–Co", "distance_Å": 2.52, "neighbours": 1, "J_meV": 121.6}, {"pair": "Co–Co", "distance_Å": 2.59, "neighbours": 4, "J_meV": 31.4}, {"pair": "Co–Co", "distance_Å": 3.91, "neighbours": 2, "J_meV": -11.1}, {"pair": "Co–Co", "distance_Å": 4.49, "neighbours": 4, "J_meV": -1.6}, {"pair": "Co–Co", "distance_Å": 4.59, "neighbours": 2, "J_meV": 10.3}]}, "structure": {"cell": {"a": 6.918, "c": 3.911}, "sites": [["Sc", "2a", 0, 0, 0], ["Co", "8i", 0.1433, 0.5988, 0], ["Ge", "4f", 0.2879, 0.2879, 0]], "relaxed_in": "r²SCAN", "starting_structure": "a calculated one from the Alexandria database"}, "ground_state": {"method": "r²SCAN", "program": "dft", "energy_above_hull_meV_per_atom": 49, "magnetic_order": "ferromagnetic"}, "notes_on_the_results": {"notes": ["In this calculation it is a metal.", "All of one atom's couplings add up to: Co +335 meV. The model fades them out between 12 and 24 Å, and each sum is of the faded ones, though the chief couplings are given whole.", "In the model this order is stable against every small turn, so no spiral, canting or other order lies lower.", "The magnons are from linear spin-wave theory without anisotropy. Their stiffness is the geometric mean of three principal values that run from 530 to 660 meV Å². The higher magnons would be broadened by the electrons' spin flips.", "The response is on a k-mesh of 500 points, with a smearing of 0.1 eV.", "A metal's distant couplings converge slowly. In our test on 142 metals of up to 16 atoms, by the force theorem, a k-mesh 1.5 times as fine, with the couplings faded out by 36 Å, changed the mean-field temperature by a median 1%. It changed those stiffnesses and magnon speeds that we would give as values by a median 3%, and one in ten by over 14%, and it reversed the order's stability against small turns in 9 of the metals."]}, "run_times": {"this_property": ["r²SCAN single point (14 atoms, 80 k-points, spin-polarised, light settings): 16 s on 4 vCPUs (AMD EPYC).", "r²SCAN single point with exchange couplings (14 atoms, 500 k-points, spin-polarised): 18 min on 8 vCPUs (Intel Xeon).", "UppASD, classical Heisenberg Monte Carlo temperature scan with the model's ground state and spin waves (8 spins and 9,956 couplings per cell, supercells of some thousands of spins): 9.7 min on 4 vCPUs (Intel Xeon).", "Together these used 3.0 vCPU-hours."]}}